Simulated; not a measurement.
{"formula": "SrCuVSe3", "space_group": "P2_1/m", "property": "Bader charges", "method": {"name": "r²SCAN, with Bader's analysis of the density", "program": "our DFT code", "known_error": "In our tests on over 100 crystals, our DFT code's and VASP's mean charges of an element differed by 0.01 e in the median, and by about 0.3 e at most, in perchlorates, where our DFT code's match a calculation with all the electrons."}, "notes": ["Sites are numbered by element in the order of the structure's list, and are given only where an element's atoms differ by 0.05 e or more.", "A Bader charge is not an oxidation state: in a salt it's usually smaller, and in an alloy it also counts how the atoms share the space.", "Our own script averages the atoms' charges, and gives any maximum of the density on a bond between two like atoms of a non-metal or metalloid to those atoms.", "Electrons between the atoms, as in an electride, count as an atom's unless the density has a maximum there.", "The remaining notes are on the crystal's structure and ground state.", "Without a U, r²SCAN can turn an insulating sulfide or selenide with moments into a metal, as r²SCAN did GaV₄S₈ in our tests, though most such metals had no gap in HSE06 either.", "r²SCAN can give a metal moments that are too large, or that the real one lacks, and can choose the wrong order."], "caution": "The crystal's structure or ground state is in some doubt; see the notes after the results.", "values": {"mean_charges_e": {"Sr": 1.51, "Cu": 0.34, "V": 1.38, "Se": -1.08}, "charges_of_unlike_sites_e": {"Se1": -1.13, "Se2": -1.15, "Se3": -0.96}, "mean_basin_volumes_Å3": {"Sr": 19.0, "Cu": 13.0, "V": 11.2, "Se": 29.8}}, "structure": {"cell": {"a": 7.908, "b": 3.932, "c": 8.907, "beta": 106.58}, "sites": [["Sr", "2e", 0.2098, 0.25, 0.2469], ["Cu", "2e", 0.082, 0.25, 0.5897], ["V", "2e", 0.6797, 0.25, 0.1595], ["Se", "2e", 0.1093, 0.25, 0.8645], ["Se", "2e", 0.5461, 0.25, 0.8547], ["Se", "2e", 0.7565, 0.25, 0.4623]], "relaxed_in": "r²SCAN", "starting_structure": "a calculated one from the Open Quantum Materials Database"}, "ground_state": {"method": "r²SCAN", "program": "our DFT code", "energy_above_hull_meV_per_atom": 64, "magnetic_order": "ferromagnetic", "kind_of_order_is_decided_in_this_method": false}, "notes_on_the_results": {"notes": ["The remaining notes are on the crystal's structure and ground state.", "The search of magnetic orders also led to another form, with space group P-1 and 22.10 Å³ per atom, which is 4 meV per atom lower.", "The magnetic order is undecided, since the lowest states are too close to rank with confidence."]}, "run_times": {"this_property": ["Our DFT code, r²SCAN single point with Bader charges (12 atoms, 384 k-points, spin-polarised): 92 s on 16 vCPUs (AMD EPYC)."]}}